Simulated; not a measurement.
{"formula": "FeF3", "space_group": "Pm-3m", "property": "orbital make-up of the electronic states", "method": {"name": "r²SCAN+U (U = 2.5 eV on Fe), with Löwdin's projections of the states", "program": "our DFT code", "known_error": "In our tests on eleven compounds of Cr to Ni, VASP's U, which acts on other orbitals than our DFT code's, gave the d states 1 to 9 points more of the valence edge, in one made the lowest empty state another band's, and moved the d states' centre up by up to 0.4 eV and the anion's p down by up to 0.6 in the five where those were compared, while another choice of orbitals often changes a share by 10 to 60% of itself."}, "notes": ["Our DFT code projects the states on free atoms' orbitals, made orthogonal by Löwdin's method, and our own script averages over energy, so counts and shares are approximate.", "A shell's centre is the mean energy of the middle 80% of its filled states, over all its element's atoms, and its marks are the means around their 10% and 90% points. Its count includes its share of the bonds, so a formally empty shell has one too.", "What a shell has below the lowest energy that is counted, as in the 2s bands of N, O and F, is left out, so its count can be short.", "Energies are from the valence-band top, and states are counted down to −12 eV. A shell may have gaps between its marks, so its centre is a mean and needn't be a level. Weight in a distant band can pull a mark far out, and the centre too.", "The U lowers the filled states of the shell that it acts on and raises the empty ones, so these figures depend on its size.", "The shares of the highest filled and the lowest empty state are means over any states that are degenerate with them. Those within 0.3 eV can differ, since a flatter band nearby can outweigh that state.", "The rest of the states lies in shells that aren't named, such as most elements' outer s, or in no orbital, as between the atoms. Most metals' empty p shells aren't projected on, so their neighbours' counts and shares take in part of that weight.", "The remaining notes are on the crystal's structure and ground state.", "In our tests on five chlorides and bromides, the gap in r²SCAN with a U was up to 1.5 eV too narrow. We have tested no fluoride, whose gap may be several eV too narrow.", "r²SCAN+U can choose the wrong magnetic order, or give one to a crystal that really has none."], "structure": {"cell": {"a": 3.855}, "sites": [["Fe", "1a", 0, 0, 0], ["F", "3d", 0.5, 0, 0]], "relaxed_in": "r²SCAN+U (U = 2.5 eV on Fe)", "starting_structure": "a calculated one from the Materials Cloud three-dimensional crystals database, as copied in the data set Massive Atomic Diversity"}, "values": {"filled_shells": {"Fe 3d": {"electrons_per_atom": 5.5, "centre_eV": -4.56, "lower_mark_eV": -6.1, "upper_mark_eV": -0.8}, "F 2p": {"electrons_per_atom": 5.7, "centre_eV": -1.78, "lower_mark_eV": -4.6, "upper_mark_eV": -0.5}}, "shares_within_0.3_eV_of_the_valence_band_top_percent": {"F 2p": 72, "Fe 3d": 25, "the rest": 2}, "shares_within_0.3_eV_of_the_conduction_band_bottom_percent": {"Fe 3d": 92, "F 2p": 8}, "shares_of_the_highest_filled_state_percent": {"F 2p": 74, "Fe 3d": 24, "the rest": 2}, "shares_of_the_lowest_empty_state_percent": {"Fe 3d": 92, "F 2p": 7, "the rest": 1}}, "ground_state": {"method": "r²SCAN+U", "program": "our DFT code", "energy_above_hull_meV_per_atom": 9, "magnetic_order": "antiferromagnetic"}, "notes_on_the_results": {"notes": ["The remaining notes are on the crystal's structure and ground state.", "The crystal lies 9 meV per atom above another structure of this formula, a measured one (COD 1000476) in space group R-3c."]}, "run_times": {"this_property": ["Our DFT code, r²SCAN+U single point with density of states (8 atoms, 6×6×6 k-mesh, 13×13×13 k-mesh for the density of states, spin-polarised): 7 s on 16 vCPUs (AMD EPYC)."]}}